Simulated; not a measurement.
{"formula": "CuZnIrO4", "space_group": "Imma", "property": "Mössbauer parameters", "of": {"nucleus": "193Ir"}, "method": {"name": "r²SCAN", "program": "dft", "known_error": "These runs use the DFT code's usual PAW data, as the ground state did."}, "notes": ["The hyperfine field rests on the calculated magnetic order, leaves out its orbital and dipolar parts, which can be as large, and isn't given as a value. It has hardly been tested at this nucleus, and may be several times off.", "Spin–orbit coupling is left out, which can move the gradients at and beside Ir. In our tests it moved some heavy elements' by next to nothing, and Bi's in Bi₂Se₃ by over half.", "The gradients are those of the magnetic state, whose order, uneven filling of the orbitals or slight distortion can give a site a gradient or an asymmetry that the structure's symmetry forbids.", "The gradient at Ir depends on how its open d shell is filled, which spin–orbit coupling, left out here, can change. In our tests on four salts of Fe with nearly degenerate d orbitals, the splittings were mostly 1.6 to 3 times too large.", "The remaining notes are on the crystal's structure and ground state.", "The magnetic orders were compared without spin–orbit coupling, which is strong on Ir, and can change which is lowest.", "r²SCAN+U can choose the wrong magnetic order, or give one to a crystal that really has none."], "caution": "The crystal's structure or ground state is in some doubt; see the notes after the results.", "structure": {"cell": {"a": 5.703, "b": 6.11, "c": 8.917}, "sites": [["Cu", "4c", 0.25, 0.25, 0.25], ["Zn", "4e", 0, 0.25, 0.6589], ["Ir", "4a", 0, 0, 0], ["O", "8h", 0, 0.0292, 0.2258], ["O", "8i", 0.2234, 0.25, 0.9759]], "relaxed_in": "r²SCAN+U (U = 3 eV on Cu)", "starting_structure": "a calculated one from the Alexandria database"}, "values": {"sites": {"Ir": {"isomer_shift_mm_per_s": -0.99, "quadrupole_splitting_mm_per_s": -2.95, "Vzz_1e21_V_per_m2": -17.7, "asymmetry": 0.69, "Vzz_axis": "at 42° to its shortest bond (to O)", "contact_hyperfine_field_T": null}}}, "ground_state": {"method": "r²SCAN+U", "program": "dft", "energy_above_hull_meV_per_atom": 77, "magnetic_order": "antiferromagnetic", "kind_of_order_is_decided_in_this_method": false}, "notes_on_the_results": {"notes": ["The parameters are for atoms at rest. Velocities are for the γ ray of 73 keV. They are calculated without the U, on the structure and in the magnetic order that r²SCAN+U gave. The splitting has the sign of eQVzz, for the ground level's tabulated quadrupole moment Q of +751 mb (Stone, IAEA, INDC(NDS)-0833, 2021).", "At Ir the calculation gives a contact hyperfine field of size 16.2 T.", "By Löwdin's projections in the DFT code, Ir's d orbitals hold 7.05 electrons, and dxy + dx²−y² − (dxz + dyz)/2 − dz² is −0.10, with z along the axis of Vzz. These counts move charge from anions to cations, so they compare only between sites with like neighbours, and to about 0.03 electron. A positive imbalance makes Vzz more positive, but uneven p orbitals, which aren't counted, often outweigh it.", "The isomer shift is against Ir metal, from the density at the nucleus by a straight line that is fitted to the measured shifts of 7 sites. So few sites make the known error itself unsure, and five of them are complex ions, which we calculated in salts of our own choice.", "The remaining notes are on the crystal's structure and ground state.", "The magnetic order is undecided, since the lowest states are too close to rank with confidence.", "The electrons with a U may settle in several states, and this is the lowest that a search found in this cell.", "The crystal comes out as a metal with its U, which suits insulators: a U favours moments, and an order of charges or orbitals that would open a gap can be missed.", "We don't give the band gap with spin–orbit coupling, which is in doubt."]}, "run_times": {"this_property": ["r²SCAN single point with electric field gradients (28 atoms, 375 k-points, spin-polarised): 2.7 min on 16 vCPUs (Intel Xeon).", "r²SCAN single point with electric field gradients on a coarser k-mesh as a check (28 atoms, 192 k-points, spin-polarised): 2.2 min on 16 vCPUs (Intel Xeon).", "r²SCAN single point, 3 runs (28 atoms, spin-polarised): from 43 s (30 k-points) to 4.4 min (288 k-points) on 16 vCPUs (Intel Xeon), summing to 9.0 min.", "Together these used 3.7 vCPU-hours."]}}